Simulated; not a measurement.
{"formula": "CaZn2As2", "space_group": "P-3m1", "property": "point defect", "of": {"defect": "Ca vacancy"}, "method": {"name": "HSE06 supercell at one k-point, with the atoms held where r²SCAN left them after a search in PBEsol, and corrected for its size", "program": "VASP 6.6.1, with our DFT code for the band gap and the permittivities, and pydefect 0.10.1 for the correction", "known_error": "This sort of defect wasn't checked systematically, but donors' levels deeper than 0.1 eV were 0.3 eV from measured ones on average, and anion vacancies' 0.5 eV."}, "notes": ["Charges from +2 to −2 were calculated, in a supercell of 50 atoms whose images lie 10.0 Å apart. There, at one mean-value k-point, away from Γ, VASP relaxed eleven defect structures with PBEsol, and then, with r²SCAN, the best at each charge that the defect held. A relaxation stops, often at its first step in the second functional, once it is predicted to gain under 4 meV more in the first or 8 meV in the second, and that gain is counted. One that runs out of steps may have up to 50 meV left. The size correction (after Kumagai and Oba) uses a static permittivity of 18 to 21 by axis.", "At a charge of 0 or above, the vacancy's holes can bond the anions around it in many ways. So further starting structures brought those anions together, or moved one towards the empty site. The most promising new structures, if any, were also relaxed in r²SCAN, and count where it finds them clearly lower. A still lower one isn't ruled out.", "A shallow level's depth isn't the hybrid's own, since the model takes its mass and permittivity from the study in r²SCAN."], "caution": "Some of these results are doubtful; see the notes after them.", "values": {"host_band_gap_eV": 1.28, "stable_charges": [0, -1, -2], "transition_levels": [{"charges": "0/-1", "above_valence_band_eV": 0.01, "below_conduction_band_eV": 1.27, "kind": "shallow acceptor"}, {"charges": "-1/-2", "above_valence_band_eV": 0.06, "below_conduction_band_eV": 1.22, "kind": "shallow acceptor"}]}, "structure": {"cell": {"a": 4.146, "c": 6.99}, "sites": [["Ca", "1a", 0, 0, 0], ["Zn", "2d", "1/3", "2/3", 0.3691], ["As", "2d", "1/3", "2/3", 0.7404]], "relaxed_in": "r²SCAN", "starting_structure": "a measured one from the Crystallography Open Database"}, "ground_state": {"method": "r²SCAN", "program": "our DFT code", "energy_above_hull_meV_per_atom": 0, "magnetic_order": "none"}, "notes_on_the_results": {"notes": ["VASP then ran HSE06 on two of the defect's structures and on the perfect cell, with the atoms held. Those are the states that were stable in r²SCAN or might become so, and the hybrid hasn't tested any other charge. The valence-band top is the perfect cell's highest level, moved by r²SCAN's step from its k-point to the true top, and the gap of 1.3 eV is HSE06's by our DFT code.", "As the Fermi level rises through the gap, the defect's charge goes from 0 to −1, then −2. (0/−1) is shallow: no deeper state of its hole was found, and a hydrogen-like model with a calculated band mass of 0.39 free-electron masses binds it by roughly 0.015 eV. (−1/−2) is shallow: no deeper state of its hole was found, and a hydrogen-like model with a calculated band mass of 0.39 free-electron masses binds it by roughly 0.059 eV. No positive state was found to be stable in the gap.", "Counting from the valence-band top, the study from r²SCAN's energies, in the same gap, has (0/−1) shallow, about 0.015 eV from the valence-band top by a hydrogen-like model; (−1/−2) shallow, about 0.059 eV from the valence-band top by a hydrogen-like model.", "At a charge of −2, its 6 nearest As (at first 3.00 Å away) move by under 0.05 Å on average, and its 6 nearest Zn (at first 3.52 Å away) move about 0.05 Å inwards.", "In HSE06 some of the charge is in a band at a charge of −1, so that state is left out.", "These further numbers aren't settled. A state at a charge of −1 isn't counted, since some of the charge is in a band. If it is counted, then by HSE06's own states, at −1 and −2, (−1/−2) lies 0.11 eV above the valence-band top. The energy of so spread a hole depends on the cell. At its one k-point, the perfect crystal's highest filled level lies 0.35 eV below the valence-band top, and the hole gains up to 0.13 eV by exchange with itself.", "The remaining notes are on the crystal's structure and ground state.", "At its size, the gap in r²SCAN is typically 20 to 40% too narrow, by our tests, and can be under half the real one."]}, "run_times": {"this_property": ["Our DFT code, r²SCAN single point (5 atoms, 144 k-points): 6 s on 4 vCPUs (AMD EPYC).", "Our DFT code, HSE06 single point with band energies (5 atoms, 196 k-points, bands at 1 k-point): 22 s on 16 vCPUs (AMD EPYC).", "Our DFT code, r²SCAN single point with band energies (5 atoms, 240 k-points, bands at 4 k-points): 5 s on 4 vCPUs (AMD EPYC).", "Our DFT code, r²SCAN DFPT Γ-point phonons, permittivity and Born charges with their ground state (5 atoms, 243 k-points, 1,125-point k-mesh for the density and further k-points of its own for the field's response): 39 s on 16 vCPUs (AMD EPYC).", "pydefect, finite-size charge corrections, 10 runs: 2 to 3 s each on 4 vCPUs (AMD EPYC), summing to 22 s.", "Its runs, timed or not, include those on the perfect crystal, and the semilocal search for the defect's structures."]}}